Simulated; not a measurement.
{"formula": "Cd5TeS4", "space_group": "I-4m2", "property": "point defect", "of": {"defect": "Te on Cd's site", "site": ["Cd", "2a", 0, 0, 0]}, "method": {"name": "r²SCAN+rVV10 supercell at one k-point, searched from several starting structures in PBEsol, corrected for its size, and set against HSE06's band edges", "program": "VASP 6.6.1, with our DFT code for the band edges and the permittivity, and pydefect 0.10.1 for the correction"}, "notes": ["Charges from +4 to −2 were calculated, in a supercell of 50 atoms whose images lie 9.5 Å apart. There, at one mean-value k-point, away from Γ, VASP relaxed 26 defect structures with PBEsol, and then, with r²SCAN+rVV10, the best at each charge that the defect held. A relaxation stops, often at its first step in the second functional, once it is predicted to gain under 4 meV more in the first or 8 meV in the second, and that gain is counted. One that runs out of steps may have up to 50 meV left. The size correction (after Kumagai and Oba) uses a static permittivity of 9.4 to 9.6 by axis. Of three sites it is on the one that is lowest at a charge of +4, by 0.23 and 0.23 eV in PBEsol. Its other charges were started only there, and on another site its levels may differ.", "The remaining notes are on the crystal's structure and ground state.", "Without spin–orbit coupling, a narrow gap in r²SCAN+rVV10 of a compound of Sb, Te, Hg or Tl can be too wide as well as too narrow.", "With spin–orbit coupling a gap in r²SCAN+rVV10 is usually too narrow, so it needn't be nearer the real one than the gap without."], "caution": "Some of these results are doubtful; see the notes after them.", "values": {"host_band_gap_eV": 1.38, "stable_charges": [1, 0, -1], "further_charges_may_be_stable": true, "transition_levels": [{"charges": "+1/0", "above_valence_band_eV": 0.35, "below_conduction_band_eV": 1.04}, {"charges": "0/-1", "above_valence_band_eV": 1.26, "below_conduction_band_eV": 0.12}], "formation_energy_with_fermi_level_at_valence_band_top_eV": {"+2": 1.85, "+1": 1.74, "0": 2.09, "-1": 3.35, "-2": 4.84}, "formation_energy_with_fermi_level_in_mid_gap_eV": 2.09, "growth_for_these_energies": {"favours_the_defect": "most", "chemical_potentials_from_elements_at_0_K_eV": {"Te": 0.0, "Cd": -1.03}, "in_equilibrium_with": ["the phases into which the crystal would decompose, in its place", "elemental Te", "solid CdTe from the Materials Project"]}, "opposite_growth": {"chemical_potentials_from_elements_at_0_K_eV": {"Te": -1.03, "Cd": 0.0}, "in_equilibrium_with": ["the phases into which the crystal would decompose, in its place", "elemental Cd", "solid CdTe from the Materials Project"], "adds_to_formation_energy_eV": 2.07}, "unpaired_electrons": {"+1": 1, "0": 0, "-1": 1}, "capture_of_a_carrier": {"charge_before": 1, "captures": "electron", "zero_phonon_line_eV": 1.04, "relaxation_energy_eV": 0.49, "mean_phonon_energy_meV": 24, "huang_rhys_factor": 20.6, "classical_barrier_to_nonradiative_capture_eV": 0.15, "emission_peak_if_radiative_eV": 0.54, "emission_width_at_300_K_eV": 0.39}}, "structure": {"cell": {"a": 4.256, "c": 29.538}, "sites": [["Cd", "2a", 0, 0, 0], ["Cd", "4e", 0, 0, 0.1896], ["Cd", "4e", 0, 0, 0.4056], ["Te", "2c", 0, 0.5, 0.25], ["S", "4f", 0, 0.5, 0.0472], ["S", "4f", 0, 0.5, 0.6418]], "relaxed_in": "r²SCAN+rVV10", "starting_structure": "a calculated one from the Materials Project"}, "ground_state": {"method": "r²SCAN+rVV10", "program": "our DFT code", "energy_above_hull_meV_per_atom": 23, "magnetic_order": "none"}, "notes_on_the_results": {"notes": ["Aligned by the mean electrostatic potential, HSE06's valence-band top lies 0.24 eV below r²SCAN+rVV10's, and its conduction-band bottom 0.24 eV above r²SCAN+rVV10's, whose gap is 0.89 eV with the supercell's settings. These values leave out spin–orbit coupling, which narrows the ground state's gap by 0.15 eV. Unless it is said below, a deep level stays put while those edges move, so its depth changes by that edge's shift.", "At a charge of +1, with one unpaired electron and 82% of the atoms' spin on one Te and one S, it has 4 S at 2.54 to 3.06 Å, where Cd had 4 S at 2.54 Å, and lies 0.6 Å off the site. At a charge of 0, it has 3 S at 2.57 to 2.65 Å, where Cd had 4 S at 2.54 Å (of which 1 S is now 3.44 Å away), and lies 0.9 Å off the site. At a charge of −1, with one unpaired electron and 63% of the atoms' spin on one Te, it has 2 S at 2.64 to 2.67 Å and 1 Cd at 3.17 Å, where Cd had 4 S at 2.54 Å (of which 2 S are now 3.23 to 3.46 Å away), and lies 1.2 Å off the site, and one S atom has moved 0.7 Å away from the defect's site.", "At a charge of +2 it or the atoms near it can rearrange, but the best such structure that was found misses being stable by 0.11 eV where it comes nearest: it has 4 S at 2.55 to 2.61 Å, where Cd had 4 S at 2.54 Å.", "These energies put the crystal 23 meV per atom above its competing phases of other formulas, which is within the functional's error, so it is taken as level with them, which narrows the chemical potentials' range or fixes them.", "At a charge of +1 the defect can capture an electron from the conduction-band bottom, which frees 1.04 eV. The atoms then move, by 4.3 amu^½ Å in mass-weighted distance, and give 0.49 eV to phonons, so the emission peaks at 0.54 eV. Of that relaxation, 0.10 eV is the correction for the cell's size, mostly for the ions' polarisation beyond it. The motion and its forces are only those within the cell. By the forces that set off that motion, the phonons' mean energy is 24 meV, and so the Huang–Rhys factor is 21. That makes the band 0.26 eV wide at half its height in the cold, and 0.39 eV at 300 K. The two states' parabolas cross 0.15 eV up, which is the classical barrier to capture without light. Any error in HSE06's gap passes into these energies. Stiff modes rule the phonons' mean energy, so the Huang–Rhys factor is a lower bound. In our tests in GaN, this method's emission peaks were 0.15 to 0.9 eV too low.", "A separate search, for the crystal's doping limits, found this defect lower, with a formation energy at the valence-band top of 0.91 eV at a charge of +2 and 1.11 eV at +1, though perhaps on another site. So a stable charge or a level may be missing or wrong here.", "At a charge of −2, where it isn't stable, the last carriers may be the band's own, which only so small a cell holds near the defect. The level (0/−1) lies inside r²SCAN's own conduction band, and would leave the gap if it moved with that edge to HSE06's. Only the nearest neighbours are listed, so longer bonds may be left out.", "The remaining notes are on the crystal's structure and ground state.", "Learned potentials relaxed some other structures of this formula and put them higher, and DFT didn't calculate them, so one may still be lower."], "on_the_method": {"known_error": "This sort of defect wasn't checked systematically, but donors' levels deeper than 0.1 eV were 0.4 eV from measured ones on average, and anion vacancies' 0.6 eV; formation energies were 0.5 eV off for Schottky and Frenkel pairs, nearly all in halides, and a like calculation of neutral oxygen vacancies was 0.8 eV off."}}, "run_times": {"this_property": ["Our DFT code, r²SCAN single point, 2 runs (10 atoms): 16 s (49 k-points) and 19 s (144 k-points) on 4 vCPUs.", "Our DFT code, r²SCAN single point with band energies, 2 runs (10 atoms, 100 k-points): 25 s (bands at 16 k-points) and 37 s (bands at 75 k-points) on 4 vCPUs (AMD EPYC).", "Our DFT code, HSE06 single point with band energies (10 atoms, 81 k-points, bands at 1 k-point): 1.8 min on 16 vCPUs (Intel Xeon).", "Our DFT code, r²SCAN single point with band energies (10 atoms, 81 k-points, bands at 4 k-points): 7 s on 4 vCPUs (AMD EPYC 9R45).", "Our DFT code, r²SCAN DFPT Γ-point phonons, permittivity and Born charges with their ground state (10 atoms, 100 k-points, 675-point k-mesh for the density and further k-points of its own for the field's response): 9 s on one H100 GPU.", "pydefect, finite-size charge corrections, 26 runs: 2 to 3 s each on 4 vCPUs, summing to 56 s.", "Its runs, timed or not, include those on the perfect crystal, and any on an element, but not those behind its hull of competing phases."]}}